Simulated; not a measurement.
{"formula": "La2Mg2Ru", "space_group": "I4/mmm", "property": "relaxed structure and formation energy", "method": {"name": "r²SCAN", "program": "dft", "known_error": "On alloys and other crystals with few anions or none in our tests, it missed measured formation enthalpies by 0.05 eV per atom and volumes by 1.5% on average. Its competing phases and elements may have used any of our builds. Put on one zero, their energies agreed within 0.13 meV per atom in nine of ten, but about one magnetic run in fifty ended in another state."}, "notes": ["A learned potential took the relaxation's first steps, and DFT finished it. No distortion of lower symmetry was looked for, except any that an order of spins or orbitals brings, so the crystal may be unstable against one.", "The hull is built from a list of measured and predicted phases of these elements, in the same method. Most of those were relaxed by a learned potential and then loosely by DFT, which in a few left the potential's cell as it was.", "In our tests the cohesive energies of 22 transition metals missed by 0.4 eV per atom on average, and a compound carries its elements' errors in proportion.", "The states at the Fermi level are averaged over about 0.1 eV.", "The formation energy is relative to double hcp La, hcp Mg and hcp Ru.", "Our list of phases has no other structure of this formula, so none was compared."], "structure": {"cell": {"a": 3.535, "c": 21.11}, "sites": [["La", "4e", 0, 0, 0.4173], ["Mg", "4e", 0, 0, 0.2088], ["Ru", "2a", 0, 0, 0]], "relaxed_in": "r²SCAN", "before_relaxation": {"source": "a guess, made by putting other elements into another crystal's structure, and relaxing or resizing it with learned potentials", "space_group": "I4/mmm", "cell": {"a": 3.455, "c": 21.548}, "sites": [["La", "4e", 0, 0, 0.4179], ["Mg", "4e", 0, 0, 0.206], ["Ru", "2a", 0, 0, 0]]}}, "values": {"formation_energy_eV_per_atom": -0.139, "energy_above_hull_meV_per_atom": 96, "cohesive_energy_eV_per_atom": 3.66, "band_gap_eV": 0.0, "states_at_fermi_level_per_eV_per_atom": 0.72, "unenhanced_sommerfeld_coefficient_mJ_per_K2_per_mol_of_atoms": 1.69, "density_g_per_cm3": 5.38, "volume_Å3_per_atom": 26.37, "magnetic_order": "none", "dimensions_of_bonding": 3, "is_polar": false, "nearest_neighbours_Å": {"Mg–Mg": 3.04, "La–Ru": 3.05}, "neighbours": {"La": "4 Ru at 3.05 Å, 5 La (1 at 3.49 and 4 at 3.53 Å) and 4 Mg at 3.65 Å", "Mg": "8 Mg (4 at 3.04 and 4 at 3.53 Å) and 4 La at 3.65 Å [cuboctahedron]", "Ru": "8 La at 3.05 Å and 4 Ru at 3.53 Å"}, "lowest_mixture_of_other_formulas": [{"formula": "La5Mg2Ru3", "space_group": "I2_13", "share_of_atoms": 0.6, "formation_energy_eV_per_atom": -0.284, "structure_is_by_analogy": true}, {"formula": "LaMg3", "space_group": "Fm-3m", "share_of_atoms": 0.32, "formation_energy_eV_per_atom": -0.152, "structure_is_from": "the Materials Project"}, {"formula": "LaMg2Ru", "space_group": "Pnma", "share_of_atoms": 0.08, "formation_energy_eV_per_atom": -0.213, "structure_is_by_analogy": true}], "energy_above_that_mixture_meV_per_atom": 96}, "notes_on_the_results": {"notes": ["The relaxed crystal is itself among the listed phases, one built by analogy with a form of Er₂Mg₂Ru.", "No lower state came from starting with parallel or opposed spins. The first, coarse run had moments, which died in the relaxation."]}, "run_times": {"relaxation_and_ground_state": ["The learned potential PET-MAD, first guess at the structure, which DFT may not use (5 atoms): 15 s on 4 vCPUs (AMD EPYC).", "r²SCAN single point, 9 runs: from 7 s (5 atoms, 256 k-points, light settings) to 22 s (10 atoms, 128 k-points, spin-polarised, light settings) on 4 vCPUs (Intel Xeon), summing to 2.2 min.", "r²SCAN single point (10 atoms, 196 k-points, spin-polarised, light settings): 12 s on 16 vCPUs (Intel Xeon).", "r²SCAN relaxation (5 atoms, 288 k-points, spin-polarised, 6 steps): 37 s on 4 vCPUs (Intel Xeon).", "r²SCAN single point with band energies (5 atoms, 324 k-points, bands at 157 k-points): 14 s on 4 vCPUs (Intel Xeon).", "Together these used 16 vCPU-minutes."]}}